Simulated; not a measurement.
{"formula": "Hf2CN", "space_group": "P4/mmm", "property": "plasma frequency and Fermi velocity", "method": {"name": "r²SCAN", "program": "The DFT code and BoltzTraP2 26.3.1", "known_error": "In our tests on 28 metals, its plasma frequencies missed the measured ones by 13% in the median and were mostly too high, most of all in the magnets Fe and FeSn, at 1.7 and 2.6 times the measured."}, "notes": ["BoltzTraP2 interpolated the bands from 356 irreducible k-points. The sums over the Fermi surface are at 300 K, without spin–orbit coupling. The plasma frequency is Drude's, unscreened. All electrons are taken to have one mean free path λ, which isn't calculated. Correlations that make electrons heavier are left out."], "caution": "The crystal's structure or ground state is in some doubt; see the notes after the results.", "values": {"plasma_frequency_eV": 6.55, "rms_fermi_velocity_1e5_m_per_s": 9.74, "resistivity_times_mean_free_path_1e-16_ohm_m2": 11.3, "lowest_plasma_frequency_eV": 6.41, "highest_plasma_frequency_eV": 6.84, "resistivity_times_mean_free_path_along_best_axis_1e-16_ohm_m2": 10.7, "resistivity_times_mean_free_path_along_worst_axis_1e-16_ohm_m2": 11.6}, "structure": {"cell": {"a": 3.242, "c": 4.579}, "sites": [["Hf", "1a", 0, 0, 0], ["Hf", "1d", 0.5, 0.5, 0.5], ["C", "1b", 0, 0, 0.5], ["N", "1c", 0.5, 0.5, 0]], "relaxed_in": "r²SCAN", "starting_structure": "a calculated one from the Open Quantum Materials Database"}, "ground_state": {"method": "r²SCAN", "program": "dft", "energy_above_hull_meV_per_atom": 12, "magnetic_order": "none"}, "notes_on_the_results": {"notes": ["The plasma frequency is 6.41 eV in the ab plane and 6.84 along c, with a root mean square of 6.55. On their own k-mesh, these sums have 0.21 states per eV and atom at the Fermi level.", "The resistivity times λ is 11.6 × 10⁻¹⁶ Ω m² in the ab plane and 10.7 along c, with a harmonic mean of 11.3.", "The remaining notes are on the crystal's structure and ground state.", "The crystal lies 12 meV per atom above another structure of this formula, one from our own calculations in space group I4_1/amd."]}, "run_times": {"this_property": ["r²SCAN single point with band energies, 3 runs (4 atoms, 864 k-points): from 8 s (bands at 144 k-points) to 12 s (bands at 320 k-points) on 4 vCPUs (AMD EPYC), summing to 31 s.", "BoltzTraP2, band interpolation and Boltzmann transport, 2 runs (4 atoms, 5 bands): 9 s (356 irreducible k-points) and 13 s (144 irreducible k-points) on 4 vCPUs (AMD EPYC).", "Together these used 3.5 vCPU-minutes."]}}